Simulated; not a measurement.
{"formula": "CsAcMnTe3", "space_group": "P2_1/m", "property": "refractive index and optical absorption", "method": {"name": "r²SCAN+rVV10 by independent particles, moved to HSE06's gap, without excitons, local fields, phonons or spin–orbit coupling", "program": "dft", "known_error": "We have no test on magnets, and in our tests on 54 other crystals with direct gaps over 1.2 eV, it missed the refractive index measured below the gap by 3% on average."}, "notes": ["In a magnet one shift for all transitions is crude, and those within an ion's own shell, which colour many such crystals, are missing. If p, d or f levels of Te form a band edge, spin–orbit coupling mixes them, which can brighten a weak or forbidden transition, though not one that parity forbids.", "Spin–orbit coupling, which is left out, narrows the band gap by an estimated 0.17 eV, and may move the onsets by as much.", "The onsets share the error of HSE06's gap. In our tests on eight chalcogenides of divalent manganese, HSE06 missed the measured gap by 0.3 eV on average, and was about 1 eV too narrow in the one oxide.", "The remaining notes are on the crystal's structure and ground state.", "Without a U, the gap in r²SCAN+rVV10 of a compound with moments on an open d shell can be several times too narrow.", "With spin–orbit coupling a gap in r²SCAN+rVV10 is usually too narrow, so it needn't be nearer the real one than the gap without.", "r²SCAN+rVV10 can choose the wrong magnetic order, or give one to a crystal that really has none."], "structure": {"cell": {"a": 10.539, "b": 4.7, "c": 10.764, "beta": 106.52}, "sites": [["Cs", "2e", 0.2014, 0.25, 0.2375], ["Mn", "2e", 0.0771, 0.25, 0.5998], ["Ac", "2e", 0.6716, 0.25, 0.1431], ["Te", "2e", 0.1053, 0.25, 0.8569], ["Te", "2e", 0.5375, 0.25, 0.827], ["Te", "2e", 0.8148, 0.25, 0.4712]], "relaxed_in": "r²SCAN+rVV10", "starting_structure": "a calculated one from the Alexandria database"}, "values": {"refractive_index_at_long_wavelengths": 2.33, "electronic_permittivity": 5.41, "refractive_index_at_589_nm": 2.55, "refractive_index_at_589_nm_by_polarisation": {"at 37° from c": 2.4, "along b": 2.6, "at 53° from a": 2.63}, "birefringence_at_long_wavelengths": 0.143, "birefringence_at_589_nm": 0.233, "abbe_number": null, "onset_of_direct_absorption_at_1_per_μm_eV": 2.73, "onset_above_band_gap_eV": 0.27, "onset_of_direct_absorption_at_10_per_μm_eV": 2.85, "direct_absorption_at_589_nm_per_μm": 0, "efficiency_of_an_ideal_solar_cell_0.5_μm_thick_by_direct_absorption_percent": 7.8}, "ground_state": {"method": "r²SCAN+rVV10", "program": "dft", "energy_above_hull_meV_per_atom": 43, "magnetic_order": "antiferromagnetic"}, "notes_on_the_results": {"notes": ["Every transition is moved up by 0.44 eV, which makes the least direct gap 2.54 eV, as in HSE06. The band gap in HSE06 is 2.46 eV, and without phonons nothing is absorbed between the two.", "The transition across r²SCAN+rVV10's least direct gap, at Γ, is weak: its Kane energy 2|p|²/m is 0.06 eV, as a mean over polarisations. The first transition at that point whose mean Kane energy is 1 eV or more lies 0.27 eV higher.", "The polarisations' onsets lie close together: their spread, from where one reaches 1 per μm to where all do, is 0.02 eV.", "Up to 10 eV, the mean ε₂, smoothed by 0.1 eV, has peaks of 5.5 at 4.0 eV and 8.5 at 6.3 eV.", "The mean index rises by 0.2729 from 656 to 486 nm, for an Abbe number of 5.7, which doesn't count, since the crystal absorbs at or near those wavelengths.", "Sunlight (AM1.5G) offers 6.7 mA/cm² above the band gap of 2.46 eV, of which a film 500 nm thick on a mirror, with no reflection at its front, absorbs 3.9 by direct transitions. With only the radiative loss of a perfect absorber with that gap, a film's efficiency would be 7.8%."]}, "run_times": {"this_property": ["HSE06 single point with band energies (12 atoms, 12 k-points, bands at 4 k-points, spin-polarised): 34 s on 32 vCPUs (AMD EPYC).", "r²SCAN+rVV10 single point with independent-particle optics, 2 runs (12 atoms, 72 k-points, spin-polarised): 2.4 min (1 k-point for the optics, 62 empty bands) and 69 min (119 empty bands, k·p interpolation between the k-points) on 16 vCPUs (Intel Xeon).", "Together these used 19 vCPU-hours."]}}